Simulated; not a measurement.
{"kind": "a ferroelectric domain wall in a random alloy", "material": "Zn₀.₇₅₀Ca₀.₂₅₀O", "phase": "wurtzite (P6₃mc), whose non-polar parent has flat hexagonal layers. That phase is assumed, and needn't be the stable one, nor switch in practice", "condition": "on its own relaxed lattice", "wall": "180° wall on (11-20), the armchair inversion boundary", "method": "Plane-wave PAW DFT at 0 K, with no applied field and no zero-point energy, in the DFT code, whose builds are named with the runs below. The main method is r²SCAN+rVV10, on whose forces the structures were relaxed. The periodic cell has 240 sites and two walls, and is 25 Å long. It holds one random arrangement (number 1), with the guests spread evenly over the planes, and its lattice is the single domain's, relaxed in the host's shape. The wall's energy is the mean of four walls, from two cells in which the domains have changed places, so that the alloy's local preference for either domain cancels. One wall was then put at four places, 1.7 Å apart, which climbing elastic bands join, with the wall held flat, so that all the rows of atoms in one plane reverse together. A wall that moves row by row meets lower barriers. The learned potential PET-MAD proposed starts and steps. It relaxed 6 shaken copies of each single domain, 11 of each place of the wall and several starting paths for each band, and DFT tried the lowest. A copy of a single domain in which a row had reversed wasn't counted, though in a rich alloy one can be lower. The values in r²SCAN, PBEsol, LDA and HSE06 are single points on the main method's structures, stretched as each one's lattice of the pure host is, which tend to agree better than separate relaxations would. In a rich alloy the pure host's stretch leaves the other methods under stress. The DFT code's energies are on a shifted 2×2×1 k-mesh, at a cutoff of 540 eV (510 in HSE06). Its search for lower electronic states was on for each of those points, which were closed shells, without spin.", "numerical_checks": "One arrangement in a small cell is only a sample. Along one series of AlScN the wall's energy strayed from a smooth trend by up to about 20%. Barriers hold only for the cell that is named, since in AlN eight lone defects' effects on one changed by 100% of their mean size, on average, in a cell of twice the area.", "series": ["The 180° wall on (11-20), the armchair inversion boundary, in ZnO alloyed with Ca, in arrangement 1, changing the share of its Zn that is replaced", "The 180° wall on (11-20), the armchair inversion boundary, in ZnO with about 25% of its Zn replaced, in arrangement 1, changing the guests"], "lab_check": "No measured barrier or binding energy was found, nor any directly measured wall energy, so those are unchecked. The main method met five of six marks on walls' structure and gap, which were set beforehand. At GaN's (10-10) wall one domain's Ga layers lie 7.5 pm along c from the other's N layers, against a measured 8 ± 1 (7% less), and the wall expands by 4.7 pm, against 0 ± 4, which is the miss (1.7% of the planes' spacing; Labat et al., doi:10.1021/acsnano.5b03857). That plane is lower than (11-20), as is seen. The gap there is unchanged within 0.4%, where luminescence suggests a fall of 0.55% (arXiv:1607.04036). That met its mark only barely, so small changes of a gap shouldn't be trusted. In GaN with 31% Sc, the steps between facing columns are 2% larger for the metals, and 15% smaller for N, than those imaged in a film that its authors modelled at that share (arXiv:2312.08645).", "wall_energy_mJ_per_m2": {"r²SCAN+rVV10": 162, "r²SCAN": 151, "PBEsol": 146, "LDA": 165, "HSE06": 141}, "mean_barrier_of_the_three_steps_in_both_directions_mJ_per_m2": {"r²SCAN+rVV10": 84, "r²SCAN": 83, "PBEsol": 81, "LDA": 90, "HSE06": 85}, "agreement": "The methods agree on the sign of the wall's energy, and span 15% of the largest value. The methods agree on the sign of the mean barrier to one step of the wall, and span 10% of the largest value.", "frame": "The wall lies in the xy plane, with the domain A above it and B below, and a step moves it upwards, so that B grows. From the non-polar parent, A's cations are shifted against its anions towards +x, and B's towards −x, and at a 90° wall both towards +z as well. A row is a line of atoms along x.", "steps": [{"band": 1, "cations_in_the_rows_that_reverse": {"Zn": 6, "Ca": 2}, "barrier_upwards_and_downwards_eV": {"r²SCAN+rVV10": [0.606, 0.625], "r²SCAN": [0.606, 0.602], "PBEsol": [0.603, 0.575], "LDA": [0.646, 0.635], "HSE06": [0.629, 0.579]}}, {"band": 2, "cations_in_the_rows_that_reverse": {"Zn": 6, "Ca": 2}, "barrier_upwards_and_downwards_eV": {"r²SCAN+rVV10": [0.767, 0.559], "r²SCAN": [0.748, 0.572], "PBEsol": [0.711, 0.58], "LDA": [0.784, 0.613], "HSE06": [0.739, 0.619]}}, {"band": 3, "cations_in_the_rows_that_reverse": {"Zn": 6, "Ca": 2}, "barrier_upwards_and_downwards_eV": {"r²SCAN+rVV10": [0.525, 0.743], "r²SCAN": [0.53, 0.754], "PBEsol": [0.525, 0.728], "LDA": [0.559, 0.769], "HSE06": [0.548, 0.787]}}], "in_r²SCAN+rVV10": {"lattice_Å": {"a": 3.367, "c": 5.217}, "shift_between_the_domains_as_a_share_of_the_pure_host's": 0.898, "wall's_area_in_the_cell_Å2": 121.7, "pure_host's_wall_energy_mJ_per_m2": 213, "bonds_and_charges": {"about": "An ion's neighbours are the counter-ions within 1.27 times the mean of its three shortest bonds.", "in_a_single_domain": {"Zn": {"ions_by_number_of_neighbours": {"4": 90}, "shortest_mean_longest_bond_Å": [1.897, 1.985, 2.102], "least_and_most_Bader_charge": [1.24, 1.3]}, "O": {"least_and_most_Bader_charge": [-1.42, -1.28]}, "Ca": {"ions_by_number_of_neighbours": {"4": 23, "5": 7}, "shortest_mean_longest_bond_Å": [2.147, 2.232, 2.809], "least_and_most_Bader_charge": [1.52, 1.55]}}, "within_2.9_Å_of_the_walls": {"Zn": {"ions_by_number_of_neighbours": {"4": 47, "5": 1}, "shortest_mean_longest_bond_Å": [1.898, 1.989, 2.353], "least_and_most_Bader_charge": [1.23, 1.31]}, "O": {"least_and_most_Bader_charge": [-1.42, -1.29]}, "Ca": {"ions_by_number_of_neighbours": {"4": 7, "5": 9}, "shortest_mean_longest_bond_Å": [2.112, 2.272, 2.779], "least_and_most_Bader_charge": [1.51, 1.56]}}}}, "gap_on_the_k-mesh,_which_misses_Γ,_in_a_single_domain_and_with_the_walls_eV": {"r²SCAN+rVV10": [2.36, 2.33], "HSE06": [3.54, 3.51]}, "structure_in_r²SCAN+rVV10": {"about": "The atoms within 2.9 Å of the plane where the domains were joined, in Å.", "cell": [[10.435, 0.0, 0.0], [0.0, 11.665, 0.0], [-0.042, 2.845, 25.351]], "atoms": ["Zn -0.373 4.798 -2.596", "Zn 2.159 6.675 -2.551", "O 0.171 6.710 -2.602", "O 2.624 4.729 -2.537", "Zn -0.492 10.680 -2.588", "Zn 2.163 0.920 -2.534", "O 0.183 0.871 -2.624", "O 2.719 10.721 -2.370", "Ca 4.875 4.817 -2.408", "Zn 7.501 6.663 -2.461", "O 5.560 6.869 -2.278", "O 8.057 4.790 -2.634", "Ca 4.955 10.685 -2.516", "Zn 7.506 1.033 -2.688", "O 5.550 1.087 -2.697", "O 7.944 10.764 -2.660", "Zn -0.244 1.875 -0.972", "Zn 2.056 3.832 -0.877", "O 0.058 3.822 -0.923", "O 2.534 1.924 -0.874", "Zn -0.144 7.643 -0.897", "Zn 2.120 9.632 -0.892", "O -0.035 9.658 -0.921", "O 2.511 7.710 -0.889", "Ca 4.811 1.978 -0.867", "Zn 7.691 3.840 -0.903", "O 5.730 3.909 -0.633", "O 8.170 1.959 -1.111", "Zn 4.629 7.745 -0.822", "Ca 7.694 9.491 -0.872", "O 5.396 9.484 -0.748", "O 8.288 7.387 -0.875", "Zn 0.176 10.579 0.861", "Zn 2.621 0.790 0.788", "O -0.058 0.902 0.835", "O 2.198 10.528 0.859", "Zn 0.030 4.709 0.883", "Zn 2.546 6.691 0.877", "O -0.051 6.719 0.892", "O 2.124 4.767 0.859", "Zn 5.376 10.548 0.853", "Ca 8.113 1.056 0.892", "O 4.654 0.638 0.828", "O 7.367 10.733 0.885", "Ca 5.816 5.113 1.181", "Zn 8.368 6.593 0.868", "O 4.519 6.855 0.874", "O 8.114 4.626 0.921", "Zn 0.340 7.728 2.546", "Zn 2.915 9.691 2.490", "O -0.508 9.476 2.321", "O 2.316 7.777 2.599", "Zn 0.395 1.900 2.532", "Zn 2.767 3.859 2.465", "O -0.246 3.767 2.617", "O 2.391 1.859 2.484", "Zn 5.194 7.698 2.454", "Ca 7.687 9.469 2.546", "O 5.002 9.655 2.649", "O 7.197 7.288 2.247", "Ca 5.139 1.771 2.644", "Zn 8.213 3.669 2.698", "O 4.703 3.892 2.616", "O 7.357 1.937 2.743"]}, "run_times": ["r²SCAN+rVV10 relaxation of the unit cell, with starts or steps proposed by the learned potential PET-MAD, and its Berry phases (4 atoms): 22 s on 8 vCPUs (AMD EPYC).", "r²SCAN+rVV10 relaxations and elastic bands of a clean wall in the DFT code, with starts or steps proposed by the learned potential PET-MAD (60 atoms): 844 s on 8 vCPUs (AMD EPYC).", "r²SCAN+rVV10 single points, with a search for lower electronic states (60 atoms): 84 s on 8 vCPUs (AMD EPYC).", "r²SCAN+rVV10 relaxations of the alloy's two single domains, in the DFT code, with starts or steps proposed by the learned potential PET-MAD (240 atoms): 469 s on 16 vCPUs (AMD EPYC).", "r²SCAN+rVV10 relaxations of the alloy with the wall at one place, in the DFT code, with starts or steps proposed by the learned potential PET-MAD, 5 runs (240 atoms): 258 to 552 s each on 16 vCPUs (AMD EPYC, Intel Xeon).", "r²SCAN+rVV10 elastic bands of one step of the wall, in the DFT code, with starts or steps proposed by the learned potential PET-MAD, 3 runs (240 atoms): 4,711 to 5,576 s each on 16 vCPUs (AMD EPYC, Intel Xeon).", "r²SCAN+rVV10 elastic band in the DFT code, repeated with more images, with starts or steps proposed by the learned potential PET-MAD (240 atoms): 2,248 s on 16 vCPUs (AMD EPYC).", "r²SCAN+rVV10 single points, with a search for lower electronic states (240 atoms): 2,792 s on 16 vCPUs (Intel Xeon).", "r²SCAN relaxation of the unit cell, with starts or steps proposed by the learned potential PET-MAD, and its Berry phases (4 atoms): 23 s on 8 vCPUs (AMD EPYC).", "r²SCAN single points, with a search for lower electronic states (240 atoms): 961 s on 16 vCPUs (AMD EPYC).", "PBEsol relaxation of the unit cell, with starts or steps proposed by the learned potential PET-MAD, and its Berry phases (4 atoms): 19 s on 8 vCPUs (AMD EPYC).", "PBEsol single points, with a search for lower electronic states (240 atoms): 820 s on 16 vCPUs (AMD EPYC).", "LDA relaxation of the unit cell, with starts or steps proposed by the learned potential PET-MAD, and its Berry phases (4 atoms): 22 s on 8 vCPUs (AMD EPYC).", "LDA single points, with a search for lower electronic states (240 atoms): 697 s on 16 vCPUs (AMD EPYC).", "HSE06 relaxation of the unit cell, with starts or steps proposed by the learned potential PET-MAD (4 atoms): 25 s on 8 vCPUs (AMD EPYC).", "HSE06 single points, with a search for lower electronic states (240 atoms): 310 s on one H100."]}